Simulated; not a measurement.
{"formula": "Ca3AgGe3", "space_group": "C2/m", "property": "optical response and colour of a metal", "method": {"name": "r²SCAN", "program": "dft", "known_error": "In our tests on 21 metals, its reflectance near 633 nm missed the measured one by 4 percentage points in the median, but by 19 to 28 in copper, TiN and AuAl₂, and in an earlier test by 38 in VN."}, "notes": ["The spectrum is that of independent particles, without local fields or spin–orbit coupling. The free electrons' damping isn't calculated, but taken as 0.1 eV. The transitions between bands are smeared by 0.1 eV, and their lifetimes, which would smooth peaks and dips, are left out.", "A reflectance is a flat surface's at normal incidence, and the colour is that of its mirror reflection in daylight. They and ε are means over polarisations. The film is free-standing and has that mean ε, and the sunlight is AM1.5G. The sphere is far smaller than the wavelength, and a value for a range is a mean over photon energy.", "The lowest plasmon is taken as the first energy at which ε₁ rises through zero with an ε₂ under 2, or under 5 if that zero is sharp. The strongest peak of energy loss can lie far higher. Over 8 eV ε₁ often grazes zero, so the plasmon can be many eV wide, and another zero could have counted. Its energy hasn't been tested against measurement."], "values": {"unscreened_plasma_energy_of_free_electrons_eV": 2.58, "least_unscreened_plasma_energy_over_polarisations_eV": 1.22, "polarisation_of_plasmon_and_onset": "in the direction in which the crystal conducts best", "lowest_plasmon_eV": 13.36, "interband_onset_eV": null, "reflectance_percent": {"450 nm": 49, "550 nm": 43, "633 nm": 41, "650 nm": 40}, "permittivity_at_633_nm": {"ε1": 13, "ε2": 13}, "interband_ε2": {"0.5 eV": 10, "0.75 eV": 8.6, "1 eV": 10, "1.25 eV": 11, "1.5 eV": 9.9, "2 eV": 14, "3 eV": 15, "5 eV": 6.3}, "colour_CIELAB": {"L*": 72, "a*": 0, "b*": -5, "C*": 5}, "sunlight_absorbed_by_an_opaque_piece_percent": 57, "daylight_through_a_10_nm_film_percent": 27, "width_of_hyperbolic_range_eV": 0.2, "absorption_of_a_small_sphere_in_water_um2_per_um3": {"400 to 700 nm": 11, "700 to 1350 nm": 6.0}, "mean_interband_ε2_from_800_to_2500_nm": 9.7}, "structure": {"cell": {"a": 10.783, "b": 4.509, "c": 14.385, "beta": 110.41}, "sites": [["Ca", "4i", 0.0421, 0, 0.3822], ["Ca", "4i", 0.1005, 0, 0.9223], ["Ca", "4i", 0.2418, 0, 0.2259], ["Ag", "4i", 0.2504, 0, 0.6074], ["Ge", "4i", 0.3787, 0, 0.4553], ["Ge", "4i", 0.3931, 0, 0.9252], ["Ge", "4i", 0.4669, 0, 0.7732]], "relaxed_in": "r²SCAN", "starting_structure": "a guess, made by putting other elements into a known structure and scaling its cell"}, "ground_state": {"method": "r²SCAN", "program": "dft", "energy_above_hull_meV_per_atom": 0, "magnetic_order": "none"}, "notes_on_the_results": {"notes": ["The free electrons' plasma energy is 2.58 eV (3.5 along b, 2.5 at 3° from a and 1.2 nearly perpendicular to the ab plane). The plasmon is given for light polarised in the direction in which the crystal conducts best. That polarisation's ε₁ first rises through zero at 1.03 eV, but with an ε₂ of 5.6 that is too damped to count as a plasmon. The lowest zero that is sharp, or has little loss, is the plasmon at 13.36 eV.", "Up to 8 eV, the mean ε₂ of the transitions between bands has a local peak of 18 at 2.6 eV. For light polarised in the direction in which the crystal conducts best, the ε₂ of the transitions between bands is already over 1 at 0.3 eV, the lowest energy that is looked at, so no onset is given. A clear window, in which it stays under 1 just above the plasmon, is looked for only where the plasmon lies under 5 eV.", "At 633 nm, by axis, ε is 9.3 + 13i perpendicular to the bc plane, 9.7 + 6.6i along b and 20 + 20i along c. Depending on the polarisation, the reflectance runs from 32 to 49%, a contrast of 17 points.", "Between 0.5 and 5 eV, a small sphere of it in water absorbs with its most prominent peak at 0.95 eV, where its cross-section for each volume is 7.1 μm² per μm³ and ε is −2.2 + 5.9i for the polarisation that absorbs most. By 5 eV that cross-section has risen further, to 80. The sphere's plasmon needs ε₁ near −3.5 and a small ε₂.", "From 0.62 eV to 0.82 eV the crystal is hyperbolic: ε₁ is negative for one polarisation and positive for another, and in both larger in size than ε₂. The loss matters least at 0.68 eV, where ε is −15 + 8.4i along b and 11 + 7.5i at 6° from a. Its lower end is set by the positive ε₁, and just beyond it ε is 7.2 + 7.8i at 4° from a. Its upper end is set by the negative ε₁, and just beyond it ε is −6.5 + 6.8i along b."]}, "run_times": {"this_property": ["r²SCAN single point with independent-particle optics (14 atoms, 225 k-points, 214 bands, k·p interpolation between the k-points): 3.2 min on 16 vCPUs (Intel Xeon)."]}}